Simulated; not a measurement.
{"formula": "Be2SeS", "space_group": "I-42d", "property": "infrared spectrum", "method": {"name": "r²SCAN, from the harmonic vibrations at Γ and the Born charges", "program": "dft", "known_error": "In our tests of r²SCAN on 200 measured infrared and Raman lines of 41 crystals, half of the frequencies were within 1.6% and nine in ten within 7%, soft ones worst, but no intensity was compared with a measurement."}, "notes": ["By symmetry, the optical modes are A1 + 3B1, seen in Raman spectra alone; 3B2 + 6E, seen in both Raman and infrared spectra; and 2A2, seen in neither.", "The lines are at their harmonic, transverse frequencies. Stability away from Γ wasn't calculated. Only some are described one by one, mostly the strongest. Intensities are areas, averaged over directions and for a mole of the formula as it's written. A relative one has the largest as 100, and is null where symmetry forbids the line. Brackets give the direction of the field that is absorbed. Only the main shares of the kinetic energy are given. A line with no motion named may still stretch bonds.", "The remaining notes are on the crystal's structure and ground state.", "The gap in r²SCAN is typically 20 to 30% too narrow, by our tests."], "values": {"infrared_active_lines": 9, "strongest_line_cm-1": 535, "its_intensity_km_per_mol": 1369, "total_intensity_km_per_mol": 2141, "highest_polar_longitudinal_frequency_cm-1": 626, "lines": [{"frequency_cm-1": 167, "symmetry": "E (⊥ c)", "relative_intensity": 0, "raman_active": true, "kinetic_energy": "Se 87%"}, {"frequency_cm-1": 485, "symmetry": "E (⊥ c)", "relative_intensity": 3, "raman_active": true, "kinetic_energy": "Be 81%, S 17%", "motion": "stretches Be–S"}, {"frequency_cm-1": 505, "symmetry": "B2 (∥ c)", "relative_intensity": 5, "raman_active": true, "kinetic_energy": "Be 95%", "motion": "stretches Be–Se"}, {"frequency_cm-1": 535, "symmetry": "E (⊥ c)", "relative_intensity": 100, "raman_active": true, "kinetic_energy": "Be 80%, S 18%", "motion": "stretches Be–S"}, {"frequency_cm-1": 535, "symmetry": "B2 (∥ c)", "relative_intensity": 46, "raman_active": true, "kinetic_energy": "Be 80%, S 18%", "motion": "stretches Be–S"}, {"frequency_cm-1": 637, "symmetry": "A2", "relative_intensity": null, "raman_active": false, "kinetic_energy": "Be 100%", "motion": "stretches Be–S and Be–Se"}], "all_absorbing_lines_cm-1": [167, 224, 244, 283, 462, 485, 505, 535, 535], "their_relative_intensities": [0, 0, 0, 0, 1, 3, 5, 100, 46]}, "structure": {"cell": {"a": 5.015, "c": 10.023}, "sites": [["Be", "8d", 0.268, 0.25, 0.125], ["Se", "4a", 0, 0, 0], ["S", "4b", 0, 0, 0.5]], "relaxed_in": "r²SCAN", "starting_structure": "a calculated one from the Alexandria database"}, "ground_state": {"method": "r²SCAN", "program": "dft", "energy_above_hull_meV_per_atom": 10, "magnetic_order": "none"}, "notes_on_the_results": {"notes": ["The Born charges, as means over directions and each element's atoms, are 1.65 for Be, −1.52 for Se and −1.78 for S."]}, "run_times": {"this_property": ["r²SCAN DFPT Γ-point phonons, permittivity and Born charges with their ground state (8 atoms, 75 k-points, 144-point k-mesh for the field's response in a reduced basis): 3.2 min on 4 vCPUs (Intel Xeon)."]}}